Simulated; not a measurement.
{"title": "AsH₂* + H* → AsH* + H₂(g), at two neighbouring atoms of a step's edge (Si–AsH₂ and Si–H) on otherwise H-covered Si(001)-2×1 with unrebonded SB steps", "sort": "elimination from an adsorbed fragment", "process": "epitaxy on Si from the vapour, or its doping, pretreatment or contamination", "equation": "AsH₂* + H* → AsH* + H₂(g)", "surface": "H-covered Si(001)-2×1 with unrebonded SB steps: a strip of the top layer, three dimers long, that repeats every eight surface spacings. The steps cross its dimer rows, and each atom of their edges keeps a dangling bond. Each dangling bond bears H, except at the reacting site. The site is two neighbouring atoms of a step's edge (Si and Si), of which the first bears AsH₂ and the second H. In the equation, * marks a group on the surface.", "series": [{"series": "elimination from an adsorbed fragment, as the face changes (reaction: AsH₂* + H* → AsH* + H₂(g); crystal: Si; cover of the other sites: H)", "what_changes": "the face", "here": "(001)-2×1 with unrebonded SB steps, at two neighbouring atoms of a step's edge (Si–AsH₂ and Si–H)"}, {"series": "elimination from an adsorbed fragment, as the reaction changes (crystal: Si; face: (001)-2×1 with unrebonded SB steps; cover of the other sites: H; site: two neighbouring atoms of a step's edge)", "what_changes": "the reaction", "here": "AsH₂* + H* → AsH* + H₂(g), at two neighbouring atoms of a step's edge (Si–AsH₂ and Si–H)"}], "method": {"slab": "The slab has 7 atomic layers, and was built at the bulk's r²SCAN+rVV10 lattice constants. Its lowest two layers are held, as is the underside's ending of H. The top's reconstruction and cover were chosen, and weren't tested against others. For this record DFT relaxed all but the 128 held atoms of the slab's 306 (Si₂₀₄AsH₁₀₁), in a periodic cell of 15.37 by 30.75 Å at 90° (4.73 nm²) that is 25 Å high.", "dft": "Plane-wave PAW DFT in our DFT code, with a cutoff of 510 eV (around which the plane waves fade out), the single k-point (0.25, 0.25), Gaussian smearing of 0.02 eV and a dipole correction. Each gas is one molecule in a box, at the same cutoff. Structures were converged on r²SCAN+rVV10's own forces, to 0.03 eV/Å unless a doubt says otherwise, by our optimiser, in which a learned potential only chooses the next point. Each energy is then a single point with a search for lower electronic states, magnetic ones included. The values in HSE06-D3(BJ), rev-vdW-DF2 and RPBE are such single points on r²SCAN+rVV10's structures, and not those methods' own minima or saddles. RPBE has no dispersion term, so can put a state that dispersion binds, as it does a large adsorbed molecule, far too high.", "search": "Paths were searched with the potential PET-MAD (PET-MAD-S 1.6, learned from r²SCAN without spin), with D3(BJ) added. From 4 choices of reacting atoms it relaxed 97 poses with the bonds half made, tried to climb from 13 of them to saddles, and drove the bonds from 10 other starts, and found 19 paths, repeats included. The choices were of these sorts: the group's H leaves with the other site's H; the group's H leaves with the other site's H, and its As atom bonds to that site. 3 of the lowest paths were then tried in DFT. The record gives one that runs downhill from the gas if there is one, and otherwise the lowest, preferring those without side reactions. Each saddle has a negative curvature in DFT, and was followed down on both sides. A lower path, or another reaction altogether, may exist.", "clusters": "A value “on a cluster” is the slab's in HSE06-D3(BJ), plus the named method's less HSE06-D3(BJ)'s on H13AsSi6, which is cut from each structure around the reacting atoms, with H on its 8 cut bonds. A gas is its own cluster. Those runs are our DFT code's, all-electron and scalar-relativistic, with the functionals in x2c-TZVPPall with added diffuse functions, and with no counterpoise correction. CCSD(T) is on restricted Hartree–Fock orbitals, with a frozen core and frozen natural orbitals, in x2c-TZVPPall, and MP2 adds the step to x2c-QZVPPall with diffuse functions, without extrapolating. Whatever the cluster leaves out, such as most of a molecule's binding by dispersion, stays the hybrid's. As a test of the cut, the change from r²SCAN+rVV10 to HSE06-D3(BJ) in the reaction energy differs by 0.01 eV between cluster and slab, or 1% of that value.", "zero_point_terms": "They are harmonic, from the vibrations of 10 atoms at and around the reacting bonds, with all the others held. Each is for r²SCAN+rVV10's own states, and needn't suit a method whose value is between others."}, "known_errors": ["This sort of step hasn't been checked against measurements. Where 17 of our saddles' energies from the gas were set against experiments, mostly for small molecules on silicon and metals, r²SCAN+rVV10 was off by 0.38 eV on average (70% of their mean size), and too low in 16. On the same structures the error was 0.30 eV (55%) in rev-vdW-DF2, 0.28 eV (51%) in RPBE.", "In 94 random steps of this kind, a second search with two to four times the tries found a path more than 0.1 eV lower, or one with no barrier, in 6, where barriers averaged 1.0 eV. Six slower ones hadn't ended, and neither search can find a mechanism that wasn't among its routes.", "On our structures, mostly of non-metals, VASP's single points repeated 133 of r²SCAN+rVV10's barriers to 0.008 eV on average (1% of their mean size), and 159 reaction energies to 0.012 eV (1%). A finer k-mesh moved such values by under 0.01 eV on average (under 1%), and by 0.17 eV at most.", "Energies are electronic ones, extrapolated to no smearing, with no zero-point, thermal or entropy terms and no spin–orbit coupling. They hold for this slab and coverage, and the slab's size wasn't varied for this case."], "reacting_bonds": {"site_and_mechanism": "the group's H leaves with the other site's H, and its As atom bonds to that site", "bonds_to_form": ["H306–H303", "As304–Si28"], "bonds_to_break": ["As304–H306", "Si28–H303"]}, "outcome": "One saddle was found on the path.", "values": [{"quantity": "barrier", "definition": "The energy of the saddle less that of the path's start. In RPBE, another of the path's saddles or minima gives a larger value, which is the one given.", "eV": {"r²SCAN+rVV10": 1.99, "CCSD(T) on a cluster": null, "HSE06-D3(BJ)": 2.04, "rev-vdW-DF2": 1.85, "RPBE": 1.93, "ωB97M-V on a cluster": null}, "agreement": "The slab's 3 methods with dispersion span 0.19 eV, or 10% of r²SCAN+rVV10's value.", "zero_point_term_to_add_eV": {"r²SCAN+rVV10": -0.1}}, {"quantity": "reverse barrier", "definition": "The energy of the saddle less that of the path's end.", "eV": {"r²SCAN+rVV10": 1.09, "CCSD(T) on a cluster": null, "HSE06-D3(BJ)": 1.15, "rev-vdW-DF2": 1.13, "RPBE": 1.22, "ωB97M-V on a cluster": null}, "agreement": "The slab's 3 methods with dispersion span 0.06 eV, or 6% of r²SCAN+rVV10's value.", "zero_point_term_to_add_eV": {"r²SCAN+rVV10": 0.01}}, {"quantity": "reaction energy", "definition": "The energy of the products apart less that of the surface before the step. It's negative where the step releases energy. The surface after was relaxed from this path's end, and may not be in its lowest form.", "eV": {"r²SCAN+rVV10": 0.93, "CCSD(T) on a cluster": 0.95, "HSE06-D3(BJ)": 0.95, "rev-vdW-DF2": 0.78, "RPBE": 0.68, "ωB97M-V on a cluster": 1.0}, "agreement": "The slab's 3 methods with dispersion agree on the sign, and span 0.17 eV, or 18% of r²SCAN+rVV10's value. RPBE, without dispersion, has the same sign as r²SCAN+rVV10.", "zero_point_term_to_add_eV": {"r²SCAN+rVV10": -0.13}}, {"quantity": "reaction energy before anything leaves", "definition": "The energy of the path's end less that of the surface before the step.", "eV": {"r²SCAN+rVV10": 0.87, "CCSD(T) on a cluster": 0.89, "HSE06-D3(BJ)": 0.87, "rev-vdW-DF2": 0.71, "RPBE": 0.71, "ωB97M-V on a cluster": 0.93}, "agreement": "The slab's 3 methods with dispersion agree on the sign, and span 0.16 eV, or 18% of r²SCAN+rVV10's value. RPBE, without dispersion, has the same sign as r²SCAN+rVV10.", "zero_point_term_to_add_eV": {"r²SCAN+rVV10": -0.1}}, {"quantity": "desorption energy of what leaves", "definition": "The energy of the products apart less that of the path's end. It includes the surface's relaxation afterwards, and no barrier to it was searched for.", "eV": {"r²SCAN+rVV10": 0.05, "CCSD(T) on a cluster": 0.07, "HSE06-D3(BJ)": 0.08, "rev-vdW-DF2": 0.07, "RPBE": -0.03, "ωB97M-V on a cluster": 0.08}, "agreement": "The slab's 3 methods with dispersion agree on the sign, and span 0.03 eV.", "zero_point_term_to_add_eV": {"r²SCAN+rVV10": -0.04}}], "rate_constants": {"about": "log₁₀ of rates in s⁻¹ over one saddle at one site, by harmonic transition-state theory. Each takes its method's energies, and r²SCAN+rVV10's quantum vibrations of the atoms that the zero-point terms cover, with those under 50 cm⁻¹ raised to that. The spread is that of the methods with dispersion. It isn't the whole error, since tunnelling, other paths, anharmonic motion and the other atoms' entropy are left out. None is given where a barrier is too low for the theory, or from a molecule that the method binds by under 3kT. They haven't been checked against measurements, and aren't rates of growth or etching.", "tables": [{"of": "From the path's start over the saddle.", "rates": [{"celsius": 400, "log10_per_second": {"r²SCAN+rVV10": -0.7, "HSE06-D3(BJ)": -1.0, "rev-vdW-DF2": 0.4, "RPBE": -0.1}, "spread_in_decades": 1.4}, {"celsius": 600, "log10_per_second": {"r²SCAN+rVV10": 2.7, "HSE06-D3(BJ)": 2.4, "rev-vdW-DF2": 3.5, "RPBE": 3.2}, "spread_in_decades": 1.1}, {"celsius": 800, "log10_per_second": {"r²SCAN+rVV10": 4.8, "HSE06-D3(BJ)": 4.6, "rev-vdW-DF2": 5.5, "RPBE": 5.2}, "spread_in_decades": 0.9}, {"celsius": 1000, "log10_per_second": {"r²SCAN+rVV10": 6.3, "HSE06-D3(BJ)": 6.1, "rev-vdW-DF2": 6.9, "RPBE": 6.6}, "spread_in_decades": 0.8}]}]}, "notes": ["Where two minima follow each other on the path, the saddle between them wasn't located. They can differ in conformation or in bonding.", "CCSD(T) on a cluster gave no energy for the saddle. A closed shell or a doublet on the cluster can't stand for the slab's spin.", "ωB97M-V on a cluster gave no energy for the saddle. A closed shell or a doublet on the cluster can't stand for the slab's spin."], "states": {"about": "All of these are r²SCAN+rVV10's, unless a key names another method. An atom's number is its place in the cell, and a bonded neighbour is any atom within about 1.3 times the sum of the covalent radii, which at a saddle can be a mere contact. Energies count from the surface before the step, with any arriving gas far away. An imaginary wavenumber is from DFT's curvature along a direction that the optimiser's model gave, so its size is a lower limit. Stiff vibrations are the harmonic ones above 1300 cm⁻¹, of the atoms around the reacting bonds alone. Bader's charges are left out where their basins were doubtful, and on a slab with covalent bonds between like atoms, where their signs can mislead. Löwdin's are on another scale, and are too positive by the electrons that their orbitals miss, as their mean shows. Atoms' moments are Hirshfeld's. A slab's gap and edges are those of the whole thin slab at its k-points, surface states and underside included, so they aren't the material's own. Those points omit Γ, so they can overstate even the slab's gap, and serve only to compare states. Where a molecule has no bound empty level, its LUMO is a state of its box. The dipole is the whole cell's, and is positive where its positive end is on top.", "in_order": [{"state": "the surface before the step", "is": "a minimum", "energy_eV": 0.0, "lengths_Å": {"H306–H303": 4.88, "As304–Si28": 4.71, "As304–H306": 1.52, "Si28–H303": 1.5}, "stiff_vibrations_per_cm": [2136, 2149, 2161, 2164], "bonded_neighbours_Å": {"Si28": "H303 1.50, Si59 2.34, Si4 2.36, Si60 2.37", "H303": "Si28 1.50", "As304": "H306 1.52, H305 1.52, Si27 2.40", "H306": "As304 1.52"}, "loewdin_charges_e": {"Si28": 0.13, "H303": -0.05, "As304": 0.01, "H306": 0.03, "mean of all atoms": 0.04}, "gap_eV": {"r²SCAN+rVV10": 1.97, "HSE06-D3(BJ)": 2.43}, "band_edges_from_the_vacuum_eV": {"r²SCAN+rVV10": {"highest_filled": -5.39, "lowest_empty": -3.41}, "HSE06-D3(BJ)": {"highest_filled": -5.64, "lowest_empty": -3.21}}, "dipole_e_Å": 0.46}, {"state": "the path's start", "is": "a minimum", "energy_eV": -0.03, "lengths_Å": {"H306–H303": 3.15, "As304–Si28": 4.27, "As304–H306": 1.52, "Si28–H303": 1.5}, "stiff_vibrations_per_cm": [2141, 2144, 2159, 2174], "bonded_neighbours_Å": {"Si28": "H303 1.50, Si59 2.34, Si4 2.36, Si60 2.37", "H303": "Si28 1.50", "As304": "H305 1.52, H306 1.52, Si27 2.40", "H306": "As304 1.52"}, "loewdin_charges_e": {"Si28": 0.13, "H303": -0.06, "As304": 0.03, "H306": 0.02, "mean of all atoms": 0.04}, "gap_eV": {"r²SCAN+rVV10": 1.98, "HSE06-D3(BJ)": 2.43}, "dipole_e_Å": 0.42}, {"state": "the saddle", "is": "a saddle", "energy_eV": 1.97, "lengths_Å": {"H306–H303": 0.78, "As304–Si28": 4.7, "As304–H306": 2.44, "Si28–H303": 2.33}, "angles_deg": {"As304–H306–H303": 145, "Si28–H303–H306": 144, "H306–As304–Si28": 34, "H303–Si28–As304": 35}, "imaginary_wavenumber_per_cm": 115, "stiff_vibrations_per_cm": [2117, 2163, 3581], "bonded_neighbours_Å": {"Si28": "Si59 2.32, Si4 2.34, Si60 2.35", "H303": "H306 0.78", "As304": "H305 1.53, Si27 2.34", "H306": "H303 0.78"}, "loewdin_charges_e": {"Si28": 0.04, "H303": 0.0, "As304": -0.03, "H306": 0.02, "mean of all atoms": 0.04}, "moments_muB": {"cell": 0.0, "As304": 0.58, "Si28": -0.43}, "gap_eV": {"r²SCAN+rVV10": 1.07, "HSE06-D3(BJ)": 1.43}, "dipole_e_Å": 0.36}, {"state": "intermediate 1", "is": "a minimum", "energy_eV": 1.82, "lengths_Å": {"H306–H303": 0.74, "As304–Si28": 4.04, "As304–H306": 3.8, "Si28–H303": 3.65}}, {"state": "the path's end", "is": "a minimum", "energy_eV": 0.87, "lengths_Å": {"H306–H303": 0.74, "As304–Si28": 2.49, "As304–H306": 3.47, "Si28–H303": 3.6}, "stiff_vibrations_per_cm": [2106, 2158, 4392], "bonded_neighbours_Å": {"Si28": "Si59 2.31, Si4 2.34, Si60 2.44, As304 2.49", "H303": "H306 0.74", "As304": "H305 1.53, Si28 2.49, Si27 2.49", "H306": "H303 0.74"}, "loewdin_charges_e": {"Si28": 0.08, "H303": 0.04, "As304": -0.02, "H306": 0.03, "mean of all atoms": 0.04}, "gap_eV": {"r²SCAN+rVV10": 1.91, "HSE06-D3(BJ)": 2.36}, "dipole_e_Å": 0.46}, {"state": "the surface after the step", "is": "a minimum", "lengths_Å": {"As304–Si28": 2.49}, "stiff_vibrations_per_cm": [2109, 2158], "bonded_neighbours_Å": {"Si28": "Si59 2.31, Si4 2.34, Si60 2.44, As304 2.49", "As304": "H305 1.53, Si28 2.49, Si27 2.49"}, "loewdin_charges_e": {"Si28": 0.08, "As304": -0.02, "mean of all atoms": 0.04}, "gap_eV": {"r²SCAN+rVV10": 1.9, "HSE06-D3(BJ)": 2.36}, "band_edges_from_the_vacuum_eV": {"r²SCAN+rVV10": {"highest_filled": -5.35, "lowest_empty": -3.45}, "HSE06-D3(BJ)": {"highest_filled": -5.59, "lowest_empty": -3.23}}, "dipole_e_Å": 0.46}, {"state": "the leaving gas", "is": "a molecule of H₂", "lengths_Å": {"H306–H303": 0.74}, "stiff_vibrations_per_cm": [4428], "bonded_neighbours_Å": {"H303": "H306 0.74", "H306": "H303 0.74"}, "loewdin_charges_e": {"H303": 0.04, "H306": 0.04, "mean of all atoms": 0.04}, "homo_lumo_gap_eV": {"r²SCAN+rVV10": 10.91, "HSE06-D3(BJ)": 11.49}}]}, "structures": {"about": "Positions in Å of the reacting groups and the atoms that hold them, with the vacuum along +z. The slab is periodic in its plane, so two bonded atoms may be printed a cell apart. The minima and saddles are r²SCAN+rVV10's.", "the path's start": "Si4 10.80 15.41 15.00; Si27 7.78 13.54 13.80; Si28 11.47 13.49 13.78; Si59 9.61 13.39 12.35; Si60 13.45 13.49 12.50; H303 11.48 12.28 14.65; As304 7.93 11.99 15.64; H305 9.07 11.19 15.03; H306 8.91 12.92 16.34", "the saddle": "Si4 10.81 15.43 15.01; Si27 7.71 13.53 13.82; Si28 11.45 13.58 13.72; Si59 9.58 13.37 12.37; Si60 13.46 13.47 12.50; H303 10.49 11.88 14.99; As304 7.43 12.00 15.58; H305 6.29 11.29 14.86; H306 9.81 11.57 15.22", "the path's end": "Si4 10.80 15.45 14.99; Si27 7.98 13.50 13.78; Si28 11.24 13.50 13.78; Si59 9.61 13.56 12.14; Si60 13.37 13.39 12.60; H303 13.38 12.14 16.34; As304 9.61 11.94 14.83; H305 9.62 12.58 16.22; H306 12.68 11.93 16.46"}, "run_times": ["relaxations with the learned potential PET-MAD and D3(BJ) (306 atoms): 58 s on 8 vCPUs (AMD EPYC).", "search for the step's paths with the learned potential PET-MAD and D3(BJ) (306 atoms): 3,147 s on 16 vCPUs (Intel Xeon).", "r²SCAN+rVV10 relaxation in our DFT code, with the learned potential PET-MAD choosing the steps, 2 runs (304 to 306 atoms): 174 to 341 s each on 16 vCPUs (AMD EPYC).", "a run of our DFT code that needed more memory, 10 runs (304 to 306 atoms): 185 to 477 s each on 16 vCPUs (AMD EPYC, Intel Xeon).", "r²SCAN+rVV10 single point in our DFT code, with a search for lower electronic states, 8 runs (304 to 306 atoms): 194 to 1,055 s each on 32 vCPUs (AMD EPYC, Intel Xeon).", "r²SCAN+rVV10 search for saddles and their ends in our DFT code, with the learned potential PET-MAD choosing the steps (306 atoms): 10,115 s on 16 vCPUs (AMD EPYC).", "r²SCAN+rVV10 relaxation of a molecule in our DFT code, with the learned potential PET-MAD choosing the steps (2 atoms): 22 s on 8 vCPUs (AMD EPYC).", "r²SCAN+rVV10 single point of a molecule in our DFT code, with a search for lower electronic states (2 atoms): 29 s on 8 vCPUs (AMD EPYC).", "rev-vdW-DF2 single point of a molecule in our DFT code, with a search for lower electronic states (2 atoms): 16 s on 8 vCPUs (Intel Xeon).", "RPBE single point of a molecule in our DFT code, with a search for lower electronic states (2 atoms): 6 s on 8 vCPUs (AMD EPYC).", "HSE06-D3(BJ) single point of a molecule in our DFT code, with a search for lower electronic states (2 atoms): 19 s on 8 vCPUs (AMD EPYC).", "rev-vdW-DF2 single point in our DFT code, with a search for lower electronic states (306 atoms): 117 s on 32 vCPUs (AMD EPYC).", "RPBE single point in our DFT code, with a search for lower electronic states (306 atoms): 287 s on 16 vCPUs (AMD EPYC).", "HSE06-D3(BJ) single point in our DFT code, with a search for lower electronic states (306 atoms): 48 s on one H200.", "rev-vdW-DF2 single points on 4 structures in our DFT code, with a search for lower electronic states (306 atoms): 680 s on 32 vCPUs (AMD EPYC).", "RPBE single points on 4 structures in our DFT code, with a search for lower electronic states (306 atoms): 4,693 s on 16 vCPUs (Intel Xeon).", "HSE06-D3(BJ) single points on 4 structures in our DFT code, with a search for lower electronic states (306 atoms): 173 s on one H200.", "r²SCAN+rVV10 force constants by finite differences in our DFT code, 5 runs (304 to 306 atoms): 4,077 to 8,080 s each on 16 vCPUs (AMD EPYC, Intel Xeon).", "r²SCAN+rVV10 force constants by finite differences in our DFT code (2 atoms): 25 s on 8 vCPUs (AMD EPYC).", "single points of a molecule or a capped cluster in HSE06-D3(BJ), ωB97M-V, r²SCAN+rVV10, in a triple-zeta basis, in our DFT code, 5 runs (2 to 20 atoms): 6 to 42 s each on 8 vCPUs (Intel Xeon).", "CCSD(T) of a molecule or a capped cluster in a triple-zeta basis, with MP2 in a quadruple-zeta one, in our DFT code, 4 runs (18 to 20 atoms): 98 to 254 s each on 16 vCPUs (AMD EPYC, AMD EPYC 9755, Intel Xeon).", "CCSD(T) of a molecule or a capped cluster in a triple-zeta basis, with MP2 in a quadruple-zeta one, in our DFT code (2 atoms): 5 s on 8 vCPUs (Intel Xeon)."]}